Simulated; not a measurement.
{"formula": "MnScSe3", "space_group": "C2/m", "property": "refractive index and optical absorption", "method": {"name": "r²SCAN by independent particles, moved to HSE06's gap, without excitons, local fields, phonons or spin–orbit coupling", "program": "dft", "known_error": "We have no test on magnets, and in our tests on 54 other crystals with direct gaps over 1.2 eV, it missed the refractive index measured below the gap by 3% on average."}, "notes": ["In a magnet one shift for all transitions is crude, and those within an ion's own shell, which colour many such crystals, are missing.", "HSE06 can hold up moments and open a false gap in a compound that is really a metal, as many with one d electron or a mixed valence are.", "The onsets share the error of HSE06's gap. In our tests on 44 magnetic insulators of 3d metals, HSE06 missed the measured gap, mostly an edge of absorption, by 0.7 eV on average, and was usually too wide.", "Coordinates of k are in the reciprocal axes of the conventional cell.", "The remaining notes are on the crystal's structure and ground state.", "r²SCAN can choose the wrong magnetic order, or give one to a crystal that really has none."], "caution": "Some of these results are doubtful; see the notes after them.", "structure": {"cell": {"a": 6.678, "b": 11.383, "c": 6.596, "beta": 113.07}, "sites": [["Mn", "4g", 0, 0.1617, 0], ["Sc", "4h", 0, 0.3359, 0.5], ["Se", "4i", 0.2083, 0, 0.2622], ["Se", "8j", 0.2272, 0.3216, 0.2357]], "relaxed_in": "r²SCAN", "starting_structure": "a calculated one from the Alexandria database"}, "values": {"refractive_index_at_long_wavelengths": 3.5, "electronic_permittivity": 12.2, "refractive_index_at_589_nm": 2.96, "refractive_index_at_589_nm_by_polarisation": {"along b": 2.8, "at 44° from c": 3.12, "at 21° from a": 3.12}, "birefringence_at_long_wavelengths": 0.775, "birefringence_at_589_nm": 0.32, "abbe_number": null, "onset_of_direct_absorption_at_1_per_μm_eV": 0.94, "onset_above_band_gap_eV": 0.65, "onset_of_direct_absorption_at_10_per_μm_eV": 1.22, "direct_absorption_at_589_nm_per_μm": 23, "efficiency_of_an_ideal_solar_cell_0.5_μm_thick_by_direct_absorption_percent": 3.2}, "ground_state": {"method": "r²SCAN", "program": "dft", "energy_above_hull_meV_per_atom": 99, "magnetic_order": "antiferromagnetic"}, "notes_on_the_results": {"notes": ["Every transition is moved up by 0.35 eV, which makes the least direct gap 0.78 eV, as in HSE06. The band gap in HSE06 is 0.29 eV, and without phonons nothing is absorbed between the two.", "The transition across r²SCAN's least direct gap, at the zone-boundary point k = (0, 1, 0.5), is weak: its Kane energy 2|p|²/m is 0.10 eV, as a mean over polarisations. No transition at that point up to 3.0 eV higher has a mean Kane energy of 1 eV.", "Some polarisation reaches 1 per μm at 0.81 eV, and at 1.06 eV all of them do, a spread of 0.24 eV. The first polarisation lies at 46° from c and the last along a, 68° apart.", "Up to 8 eV, the mean ε₂, smoothed by 0.1 eV, has peaks of 10 at 1.7 eV, 12 at 3.2 eV and 8.9 at 4.7 eV.", "Light of 589 nm lies above the direct gap, so the index there is the real part of a complex one, which we haven't tested and which can change fast with the wavelength. The mean index rises by 0.2040 from 656 to 486 nm, for an Abbe number of 9.6, which doesn't count, since the crystal absorbs at or near those wavelengths.", "Sunlight (AM1.5G) offers 69.0 mA/cm² above the band gap of 0.29 eV, of which a film 500 nm thick on a mirror, with no reflection at its front, absorbs 51.8 by direct transitions. With only the radiative loss of a perfect absorber with that gap, a film's efficiency would be 3.2%.", "The remaining notes are on the crystal's structure and ground state.", "Calculated moments can open a gap as narrow as this crystal's in one that is really a metal, as r²SCAN's do in TaSe₂, though a real gap may also be wider."]}, "run_times": {"this_property": ["HSE06 single point with band energies, 3 runs (10 atoms, 36 k-points, spin-polarised): from 44 s to 65 s (both of those: bands at 4 k-points) on 16 vCPUs, summing to 2.9 min.", "PBEsol+U single point, 2 runs (10 atoms, 18 k-points, spin-polarised): 8 to 10 s each on 4 vCPUs (AMD EPYC).", "PBEsol+U search for the lowest filling of the orbitals (10 atoms, 18 k-points, spin-polarised, light settings): 28 s on 4 vCPUs (AMD EPYC).", "r²SCAN single point with independent-particle optics (10 atoms, 180 k-points, 138 bands, k·p interpolation between the k-points, spin-polarised): 90 s on 16 vCPUs (AMD EPYC).", "r²SCAN single point with independent-particle optics (10 atoms, 180 k-points, 1 k-point for the optics, 33 empty bands, spin-polarised): 72 s on 16 vCPUs (Intel Xeon).", "Together these used 92 vCPU-minutes."]}}